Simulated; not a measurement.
{"material": "amorphous Ti₀.₆Y₀.₄O₁.₈ on monolayer WS₂", "family": "amorphous insulators on monolayer channels", "design": {"channel": "WS2", "host": "Ti", "guest": "Y", "share": 0.4, "nitrogen": 0}, "what": "one periodic stack of amorphous Ti₀.₆Y₀.₄O₁.₈ and monolayer WS₂, with two interfaces", "formula": "Ti24W12Y16H8O76S24", "method": "A stack is periodic, with one perfect trigonal prismatic sheet of 12 formula units between the two faces of a film of the insulator. The film was melted and quenched alone by the learned potential PET-MAD, with every mass set to 25 u, and four hydrogens on each face, which extra anions balance (two H₂O in an oxide). Restraints kept it within 21 Å, the anions apart, and each hydrogen on an anion near its face. That potential, with D3's dispersion, laid the sheet on the film and set the stack's height. Then r²SCAN+rVV10 relaxed its atoms for up to about eight steps at Γ, and r²SCAN at one other k-point lined up the sheet and the film's middle by the potentials at their atoms. The insulator's edges are medians over 6 cells of the glass alone, which PET-MAD quenched and r²SCAN relaxed. They are from PBE0 with 1/ε∞ of exact exchange, in one snapshot of PET-MAD's zero-point and 300 K vibrations. The sheet is cut from the 2H crystal, as r²SCAN+rVV10 relaxes that. Its edges are the free sheet's in HSE06, each moved as spin–orbit coupling moves r²SCAN's. The code is our DFT code, but for the crystal, the spin–orbit shifts and the glass's ε∞, which are VASP's.", "check_against_measurements": {"summary": "This method failed its check, against 20 barriers for holes by photoemission on MoS₂ and WS₂ of one or more layers. A change of insulator was 1.31 eV off (root mean square), where 0.5 was allowed and predicting no change gives 1.28. The values were 1.0 eV off, and the worst, one each of TiO₂ and ZnO, 2.5 eV. Three changes of channel on silica were 0.95 eV off, against 0.57. Six conduction edges by internal photoemission were from 0.4 eV too low to 1.4 eV too high. These figures are from before hydrogen was tethered to the anions in the melt. The channel's gap, which the barrier for electrons subtracts, is unchecked, as are the density, the permittivity and the bonds.", "properties": {}}, "caveats": ["The barriers rest on the dipoles of the film's faces, which the potential and the assumed amount of hydrogen set, and the standard errors leave that out. The potential feels no long-range field, and nothing keeps a film unpolarised. So a stack's barriers are for the film's middle, between faces whose own can differ by 2 eV. An insulator that is grown on a sheet may meet it quite differently, and its screening of the sheet's gap isn't included.", "A stack has a gap if r²SCAN gives it over 0.3 eV at its one k-point. The others are averaged in, and the mean is unsound if they are the majority.", "By our own rule, a cell is partly crystallised if its cations' strongest Bragg peak is over half a perfect crystal's. Glassy ones have 0.15 to 0.4 of it, and some lie between.", "The hybrid's gaps of these glasses can miss those of real films by about 2 eV either way. Silica's is 9.9 eV against a measured 8.9 (Afanas'ev and Stesmans, 2000).", "The quick quench leaves defects in some films, such as molecules of water, or silicon with under four anions."], "this_stack": {"electron_barrier_ev": 1.114, "hole_barrier_ev": 1.881, "r2scan_gap_at_one_k_point_ev": 2.424}, "mean_of_all_stacks": {"electron_barrier_ev": 1.082, "hole_barrier_ev": 1.915, "percent_with_a_gap": 100.0}, "partly_crystallised": false, "strongest_bragg_peak_of_the_cations": 0.258, "closest_pair_across_without_hydrogen": {"atoms": "S–O", "angstrom": 2.79}, "hydrogens_on_no_anion": 0, "oxygens_with_two_or_more_hydrogens": 0, "quench_ps": 15.0, "structure_from_learned_potential": {"lattice_angstrom": [[10.97, 0.0, 0.0], [-5.485, 9.5, 0.0], [0.0, 0.0, 23.019]], "sites_fractional": [["W", 0.1393, 0.6562, 0.063], ["S", 0.8044, 0.3229, 0.9945], ["S", 0.8071, 0.3225, 0.1303], ["W", 0.3064, 0.9891, 0.063], ["S", 0.9731, 0.6559, 0.9949], ["S", 0.9735, 0.6567, 0.1311], ["W", 0.1392, 0.1563, 0.0619], ["S", 0.8057, 0.8213, 0.9945], ["S", 0.8074, 0.825, 0.1305], ["W", 0.3064, 0.4891, 0.063], ["S", 0.9724, 0.1556, 0.9932], ["S", 0.9699, 0.1556, 0.1274], ["W", 0.4723, 0.8224, 0.063], ["S", 0.1408, 0.49, 0.9946], ["S", 0.1378, 0.4868, 0.1301], ["W", 0.4734, 0.3227, 0.0636], ["S", 0.1402, 0.9896, 0.9947], ["S", 0.1386, 0.9902, 0.1298], ["W", 0.6404, 0.6571, 0.0639], ["S", 0.3073, 0.3234, 0.9954], ["S", 0.3058, 0.3224, 0.1303], ["W", 0.8047, 0.9882, 0.0614], ["S", 0.4737, 0.6556, 0.9955], ["S", 0.4721, 0.6561, 0.1313], ["W", 0.6388, 0.1555, 0.0628], ["S", 0.3063, 0.8229, 0.995], ["S", 0.3057, 0.8226, 0.131], ["W", 0.8075, 0.4903, 0.0635], ["S", 0.4727, 0.1565, 0.9955], ["S", 0.4727, 0.156, 0.1312], ["W", 0.9726, 0.822, 0.0627], ["S", 0.6411, 0.4911, 0.997], ["S", 0.6404, 0.49, 0.1319], ["W", 0.9716, 0.3224, 0.0612], ["S", 0.6378, 0.9888, 0.9943], ["S", 0.64, 0.989, 0.1302], ["O", 0.4898, 0.1027, 0.5667], ["Y", 0.1617, 0.0501, 0.7684], ["O", 0.1783, 0.0824, 0.4768], ["O", 0.5479, 0.0406, 0.676], ["O", 0.1205, 0.541, 0.2703], ["Ti", 0.2196, 0.2757, 0.487], ["Y", 0.0316, 0.3136, 0.2789], ["Ti", 0.0301, 0.0193, 0.2855], ["O", 0.909, 0.3824, 0.347], ["Y", 0.7947, 0.7692, 0.7195], ["O", 0.8147, 0.1816, 0.6231], ["Ti", 0.9128, 0.1012, 0.8142], ["O", 0.2469, 0.6169, 0.4019], ["O", 0.0991, 0.1741, 0.2308], ["O", 0.098, 0.5359, 0.6359], ["Ti", 0.052, 0.7146, 0.7408], ["O", 0.2758, 0.9403, 0.4034], ["O", 0.9292, 0.2813, 0.837], ["Ti", 0.5153, 0.2694, 0.8293], ["O", 0.5388, 0.4445, 0.2974], ["O", 0.5132, 0.8024, 0.824], ["O", 0.0523, 0.9216, 0.5871], ["O", 0.7827, 0.8183, 0.388], ["Ti", 0.1557, 0.471, 0.7107], ["O", 0.3983, 0.7962, 0.4864], ["O", 0.5784, 0.6121, 0.7473], ["O", 0.2886, 0.4833, 0.7671], ["O", 0.1332, 0.8037, 0.6738], ["O", 0.7863, 0.7179, 0.6262], ["O", 0.3447, 0.8615, 0.3114], ["O", 0.5784, 0.6876, 0.4773], ["O", 0.3171, 0.4822, 0.495], ["Y", 0.5072, 0.9674, 0.7686], ["Ti", 0.5215, 0.8053, 0.6398], ["O", 0.728, 0.1605, 0.5053], ["O", 0.4995, 0.0954, 0.4455], ["O", 0.0708, 0.9505, 0.353], ["Ti", 0.1345, 0.7093, 0.6107], ["Y", 0.6679, 0.3499, 0.3468], ["Ti", 0.6452, 0.1757, 0.6265], ["O", 0.5686, 0.4449, 0.637], ["Y", 0.842, 0.3628, 0.7617], ["O", 0.24, 0.4137, 0.6573], ["O", 0.2013, 0.8182, 0.541], ["O", 0.7069, 0.9, 0.677], ["O", 0.7152, 0.3311, 0.6775], ["O", 0.0078, 0.4979, 0.4969], ["Y", 0.4021, 0.3872, 0.7051], ["O", 0.4312, 0.2303, 0.3628], ["O", 0.4961, 0.6486, 0.6137], ["O", 0.5382, 0.8664, 0.3896], ["O", 0.5797, 0.9187, 0.5719], ["O", 0.3392, 0.7878, 0.6159], ["O", 0.996, 0.3076, 0.7107], ["O", 0.0665, 0.5596, 0.7613], ["Y", 0.7367, 0.9893, 0.3264], ["O", 0.0666, 0.7526, 0.2639], ["Ti", 0.8891, 0.7796, 0.5604], ["Ti", 0.843, 0.086, 0.6887], ["O", 0.0036, 0.1252, 0.6303], ["O", 0.8157, 0.1449, 0.2515], ["O", 0.6966, 0.5509, 0.3946], ["O", 0.2562, 0.2801, 0.4082], ["Y", 0.0511, 0.3288, 0.5928], ["Y", 0.4972, 0.4986, 0.5522], ["O", 0.472, 0.3352, 0.8951], ["O", 0.8155, 0.0733, 0.4174], ["Ti", 0.4002, 0.9009, 0.552], ["O", 0.7452, 0.3753, 0.4511], ["Y", 0.1542, 0.7264, 0.452], ["Y", 0.6648, 0.9292, 0.4822], ["Ti", 0.7433, 0.6851, 0.447], ["O", 0.8416, 0.8781, 0.5036], ["Y", 0.9007, 0.2963, 0.4377], ["Ti", 0.8516, 0.515, 0.5104], ["O", 0.2647, 0.4092, 0.298], ["O", 0.3788, 0.2461, 0.7759], ["O", 0.4518, 0.2877, 0.4875], ["O", 0.9338, 0.6226, 0.5849], ["Ti", 0.7547, 0.4996, 0.6375], ["Y", 0.3347, 0.6456, 0.3122], ["O", 0.6126, 0.1147, 0.3361], ["O", 0.8554, 0.8858, 0.2699], ["O", 0.9833, 0.8152, 0.7749], ["O", 0.5677, 0.7619, 0.2777], ["Ti", 0.3868, 0.3902, 0.3436], ["O", 0.9388, 0.0219, 0.7389], ["Y", 0.7127, 0.6641, 0.3093], ["O", 0.423, 0.753, 0.716], ["O", 0.6876, 0.3901, 0.8057], ["Ti", 0.349, 0.1455, 0.4316], ["O", 0.8061, 0.5266, 0.2869], ["Ti", 0.4633, 0.9766, 0.3734], ["O", 0.2529, 0.2713, 0.5687], ["Y", 0.9817, 0.013, 0.4245], ["O", 0.7251, 0.3679, 0.5674], ["O", 0.4514, 0.5714, 0.3761], ["O", 0.4984, 0.0991, 0.8341], ["O", 0.7613, 0.1152, 0.756], ["O", 0.8623, 0.594, 0.7061], ["O", 0.2484, 0.8793, 0.7786], ["O", 0.9334, 0.703, 0.4748], ["Ti", 0.1511, 0.1052, 0.6126], ["Ti", 0.4524, 0.6598, 0.7743], ["Ti", 0.9871, 0.5764, 0.3044], ["O", 0.2423, 0.1403, 0.6797], ["O", 0.0553, 0.6924, 0.3668], ["O", 0.7873, 0.9513, 0.8551], ["Ti", 0.6065, 0.226, 0.5027], ["O", 0.2179, 0.0288, 0.2666], ["Ti", 0.3955, 0.6317, 0.4447], ["O", 0.7134, 0.5828, 0.5239], ["O", 0.9836, 0.1256, 0.3342], ["O", 0.0778, 0.1281, 0.8345], ["Ti", 0.1735, 0.8671, 0.3209], ["O", 0.0424, 0.2442, 0.4939], ["H", 0.5817, 0.7788, 0.2363], ["H", 0.2337, 0.0121, 0.2268], ["H", 0.1985, 0.2203, 0.2228], ["H", 0.7507, 0.1485, 0.2246], ["H", 0.0136, 0.3418, 0.8584], ["H", 0.2472, 0.8667, 0.8202], ["H", 0.684, 0.8985, 0.8507], ["H", 0.5375, 0.4283, 0.9088]]}, "structure_after_r2scan": {"lattice_angstrom": [[10.97, 0.0, 0.0], [-5.485, 9.5, 0.0], [0.0, 0.0, 23.019]], "sites_fractional": [["W", 0.1092, 0.5996, 0.0576], ["S", 0.7754, 0.267, 0.9889], ["S", 0.7754, 0.2652, 0.1251], ["W", 0.2757, 0.933, 0.0568], ["S", 0.9429, 0.5997, 0.9895], ["S", 0.9436, 0.6005, 0.1263], ["W", 0.1084, 0.0996, 0.0563], ["S", 0.7756, 0.7648, 0.9887], ["S", 0.7754, 0.7667, 0.1254], ["W", 0.2758, 0.4325, 0.0567], ["S", 0.9416, 0.0991, 0.9877], ["S", 0.9404, 0.0973, 0.124], ["W", 0.442, 0.7662, 0.0567], ["S", 0.1088, 0.4329, 0.9889], ["S", 0.1082, 0.4308, 0.1252], ["W", 0.4434, 0.2665, 0.0564], ["S", 0.1084, 0.9321, 0.9886], ["S", 0.1092, 0.9342, 0.125], ["W", 0.6094, 0.5995, 0.0575], ["S", 0.276, 0.2661, 0.9882], ["S", 0.2773, 0.2661, 0.1237], ["W", 0.775, 0.9322, 0.0561], ["S", 0.4429, 0.5993, 0.9888], ["S", 0.4418, 0.5996, 0.1252], ["W", 0.6085, 0.0992, 0.0567], ["S", 0.2748, 0.7657, 0.9888], ["S", 0.2764, 0.7668, 0.1254], ["W", 0.7773, 0.4338, 0.0581], ["S", 0.4422, 0.0995, 0.9882], ["S", 0.4424, 0.0998, 0.1249], ["W", 0.9424, 0.7661, 0.0575], ["S", 0.6131, 0.4341, 0.9904], ["S", 0.6089, 0.4325, 0.1259], ["W", 0.9415, 0.2649, 0.0567], ["S", 0.6082, 0.9327, 0.9881], ["S", 0.6091, 0.9325, 0.1248], ["O", 0.5113, 0.1149, 0.5713], ["Y", 0.1816, 0.0682, 0.7682], ["O", 0.1967, 0.1052, 0.4804], ["O", 0.5085, 0.084, 0.6941], ["O", 0.1394, 0.5595, 0.2694], ["Ti", 0.2305, 0.2978, 0.4936], ["Y", 0.0466, 0.3319, 0.2803], ["Ti", 0.0463, 0.0374, 0.2863], ["O", 0.9297, 0.4048, 0.3469], ["Y", 0.7918, 0.7851, 0.7332], ["O", 0.7563, 0.1653, 0.6346], ["Ti", 0.9045, 0.0769, 0.8116], ["O", 0.2635, 0.6333, 0.4033], ["O", 0.1081, 0.1909, 0.2298], ["O", 0.0748, 0.5407, 0.6368], ["Ti", 0.0295, 0.7066, 0.7394], ["O", 0.3013, 0.9694, 0.408], ["O", 0.9138, 0.2477, 0.8441], ["Ti", 0.548, 0.3348, 0.8182], ["O", 0.5545, 0.459, 0.2995], ["O", 0.5117, 0.8051, 0.8291], ["O", 0.0556, 0.9564, 0.5965], ["O", 0.8003, 0.8399, 0.3882], ["Ti", 0.1252, 0.4613, 0.7051], ["O", 0.4055, 0.809, 0.4889], ["O", 0.5653, 0.6214, 0.7463], ["O", 0.2767, 0.4995, 0.7563], ["O", 0.1506, 0.8138, 0.6806], ["O", 0.7728, 0.73, 0.6234], ["O", 0.3663, 0.8825, 0.3162], ["O", 0.5975, 0.7119, 0.4791], ["O", 0.3415, 0.5013, 0.4937], ["Y", 0.5108, 0.9881, 0.7792], ["Ti", 0.5215, 0.7928, 0.6428], ["O", 0.7763, 0.1936, 0.5152], ["O", 0.5334, 0.1036, 0.4549], ["O", 0.09, 0.9699, 0.3542], ["Ti", 0.1442, 0.7256, 0.6148], ["Y", 0.6909, 0.3742, 0.3495], ["Ti", 0.6147, 0.2037, 0.6434], ["O", 0.5723, 0.4325, 0.6321], ["Y", 0.8197, 0.3411, 0.7775], ["O", 0.1959, 0.3928, 0.6523], ["O", 0.2159, 0.8406, 0.5454], ["O", 0.7052, 0.9003, 0.6781], ["O", 0.7424, 0.3714, 0.6849], ["O", 0.0234, 0.5144, 0.5013], ["Y", 0.3919, 0.4112, 0.694], ["O", 0.4587, 0.2526, 0.3698], ["O", 0.4754, 0.619, 0.6258], ["O", 0.5566, 0.8836, 0.3942], ["O", 0.5815, 0.9052, 0.575], ["O", 0.3438, 0.7856, 0.6178], ["O", 0.9617, 0.3012, 0.7131], ["O", 0.0397, 0.5526, 0.7627], ["Y", 0.7538, 0.0059, 0.3297], ["O", 0.0934, 0.7786, 0.2638], ["Ti", 0.8984, 0.8052, 0.5674], ["Ti", 0.8339, 0.0902, 0.6888], ["O", 0.9724, 0.1449, 0.6219], ["O", 0.8293, 0.1618, 0.2543], ["O", 0.7103, 0.5699, 0.3968], ["O", 0.284, 0.298, 0.4144], ["Y", 0.9591, 0.324, 0.5847], ["Y", 0.5148, 0.5132, 0.5512], ["O", 0.4758, 0.377, 0.8833], ["O", 0.8341, 0.0949, 0.4198], ["Ti", 0.412, 0.9097, 0.5557], ["O", 0.7644, 0.3893, 0.4528], ["Y", 0.1761, 0.7495, 0.454], ["Y", 0.6852, 0.9535, 0.4858], ["Ti", 0.7617, 0.7082, 0.448], ["O", 0.8599, 0.8977, 0.5032], ["Y", 0.9238, 0.32, 0.4361], ["Ti", 0.8705, 0.5421, 0.508], ["O", 0.2781, 0.4214, 0.3032], ["O", 0.4003, 0.2827, 0.7666], ["O", 0.4901, 0.3042, 0.4932], ["O", 0.9484, 0.6576, 0.5845], ["Ti", 0.7647, 0.5185, 0.6369], ["Y", 0.3506, 0.6633, 0.3135], ["O", 0.6346, 0.136, 0.3411], ["O", 0.8722, 0.9036, 0.2713], ["O", 0.0013, 0.8305, 0.7783], ["O", 0.5832, 0.782, 0.2799], ["Ti", 0.4061, 0.4078, 0.3474], ["O", 0.949, 0.0356, 0.735], ["Y", 0.724, 0.6819, 0.3114], ["O", 0.4426, 0.789, 0.7189], ["O", 0.7174, 0.4684, 0.7988], ["Ti", 0.37, 0.1707, 0.4384], ["O", 0.8281, 0.5547, 0.2899], ["Ti", 0.4856, 0.9986, 0.3785], ["O", 0.2851, 0.2906, 0.5695], ["Y", 0.002, 0.0341, 0.4256], ["O", 0.7642, 0.394, 0.571], ["O", 0.4724, 0.5935, 0.3763], ["O", 0.5974, 0.1974, 0.8196], ["O", 0.7517, 0.0977, 0.7606], ["O", 0.8617, 0.6346, 0.7014], ["O", 0.2896, 0.9474, 0.7996], ["O", 0.9511, 0.7172, 0.4693], ["Ti", 0.1397, 0.1451, 0.6153], ["Ti", 0.4426, 0.6701, 0.7741], ["Ti", 0.0108, 0.6039, 0.3031], ["O", 0.2297, 0.1646, 0.6807], ["O", 0.0842, 0.717, 0.3666], ["O", 0.7724, 0.8864, 0.8254], ["Ti", 0.6324, 0.24, 0.5085], ["O", 0.2404, 0.0564, 0.269], ["Ti", 0.4165, 0.6543, 0.445], ["O", 0.7309, 0.6008, 0.5226], ["O", 0.0008, 0.1427, 0.3362], ["O", 0.07, 0.113, 0.8355], ["Ti", 0.1971, 0.8917, 0.3224], ["O", 0.055, 0.2657, 0.4976], ["H", 0.6029, 0.8083, 0.2394], ["H", 0.2665, 0.0467, 0.2299], ["H", 0.2092, 0.2382, 0.2259], ["H", 0.7587, 0.1775, 0.237], ["H", 0.9936, 0.2984, 0.8695], ["H", 0.2473, 0.8999, 0.8356], ["H", 0.6691, 0.8574, 0.8313], ["H", 0.514, 0.4733, 0.8953]]}, "definitions": "The barrier for holes is the channel's valence edge less the insulator's, and that for electrons is the insulator's conduction edge less the channel's. By our own rule, the glass's valence edge passes over one filled level for every 20 anions, which in oxides usually puts it 0.2 to 0.7 eV under the highest, and with nitrogen can put it further. Its conduction edge passes over up to as many empty levels that are spread over fewer than ten atoms.", "run_times": ["r²SCAN and HSE06 on the channel in our DFT code, 2 runs (3 to 12 atoms): 22 to 28 s each on 16 vCPUs (AMD EPYC, Intel Xeon).", "melt, quench and vibrations of the glass with PET-MAD, 6 runs (98 atoms): 1,936 to 2,183 s each on 4 vCPUs (AMD EPYC).", "r²SCAN relaxation of the glass in our DFT code, 6 runs (98 atoms): 217 to 572 s each on 16 vCPUs (AMD EPYC, Intel Xeon).", "levels of the glass in our DFT code, once with HSE06 and twice with dielectric-dependent PBE0, 6 runs (98 atoms): 278 to 451 s each on 16 vCPUs (AMD EPYC).", "melt and quench of the film with PET-MAD, 16 runs (124 atoms): 1,839 to 3,782 s each on 4 vCPUs (AMD EPYC).", "relaxation of the sheet on the film with PET-MAD and D3, 16 runs (160 atoms): 332 to 733 s each on 4 vCPUs (AMD EPYC, Intel Xeon).", "r²SCAN+rVV10 relaxation of the stack in our DFT code, 16 runs (160 atoms): 65 to 120 s each on 16 vCPUs (AMD EPYC, Intel Xeon)."]}